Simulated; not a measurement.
{"formula": "Sb3TeS6", "space_group": "P2_1/m", "property": "Bader charges", "method": {"name": "r²SCAN+rVV10, with Bader's analysis of the density", "program": "our DFT code", "known_error": "In our tests on over 100 crystals, our DFT code's and VASP's mean charges of an element differed by 0.01 e in the median, and by about 0.3 e at most, in perchlorates, where our DFT code's match a calculation with all the electrons."}, "notes": ["Sites are numbered by element in the order of the structure's list, and are given only where an element's atoms differ by 0.05 e or more.", "A Bader charge is not an oxidation state: in a salt it's usually smaller, and in an alloy it also counts how the atoms share the space.", "Our own script averages the atoms' charges, and gives any maximum of the density on a bond between two like atoms of a non-metal or metalloid to those atoms.", "Electrons between the atoms, as in an electride, count as an atom's unless the density has a maximum there.", "The values leave out spin–orbit coupling."], "values": {"mean_charges_e": {"Sb": 1.27, "Te": 0.94, "S": -0.79}, "charges_of_unlike_sites_e": {"Sb1": 1.21, "Sb2": 1.29, "Sb3": 1.3, "S1": -0.63, "S2": -0.85, "S3": -0.82, "S4": -0.87, "S5": -0.73, "S6": -0.84}, "mean_basin_volumes_Å3": {"Sb": 22.7, "Te": 27.3, "S": 28.4}}, "structure": {"cell": {"a": 12.329, "b": 4.098, "c": 11.532, "beta": 114.3}, "sites": [["Sb", "2e", 0.0634, 0.25, 0.3544], ["Sb", "2e", 0.4018, 0.25, 0.8579], ["Sb", "2e", 0.6397, 0.25, 0.5379], ["Te", "2e", 0.8431, 0.25, 0.016], ["S", "2e", 0.0443, 0.25, 0.8927], ["S", "2e", 0.2386, 0.25, 0.2982], ["S", "2e", 0.4353, 0.25, 0.0828], ["S", "2e", 0.4885, 0.25, 0.6277], ["S", "2e", 0.762, 0.25, 0.1745], ["S", "2e", 0.8737, 0.25, 0.4983]], "relaxed_in": "r²SCAN+rVV10", "starting_structure": "a calculated one from the Alexandria database"}, "ground_state": {"method": "r²SCAN+rVV10", "program": "our DFT code", "energy_above_hull_meV_per_atom": 102, "magnetic_order": "none"}, "run_times": {"this_property": ["Our DFT code, r²SCAN+rVV10 single point with Bader charges (20 atoms, 168 k-points): 33 s on 16 vCPUs (AMD EPYC)."]}}